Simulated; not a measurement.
{"formula": "Na2AgSnBr5", "space_group": "Cmc2_1", "property": "relaxed structure and formation energy", "method": {"name": "r²SCAN+rVV10", "program": "dft"}, "notes": ["The values with spin–orbit coupling rest on a further run, with no atom moved. All the others leave it out.", "The hull is built from a list of measured and predicted phases of these elements, in the same method. Most of those were relaxed by a learned potential and then loosely by DFT, which in a few left the potential's cell as it was.", "In our tests the cohesive energies of 22 transition metals missed by 0.4 eV per atom on average, and a compound carries its elements' errors in proportion.", "A label such as Na1 counts that element's sites, in the structure's order.", "The formation energy is relative to bcc Na, fcc Ag, grey Sn and solid Br₂.", "Our list of phases has no other structure of this formula, so none was compared.", "r²SCAN+rVV10 puts Cu's and Ag's filled d levels too high, so such a compound's gap is typically 1 to 2 eV too narrow, and can close."], "caution": "Some of these results are doubtful; see the notes after them.", "structure": {"cell": {"a": 4.217, "b": 17.643, "c": 14.218}, "sites": [["Na", "4a", 0, 0.089, 0], ["Na", "4a", 0, 0.1238, 0.3931], ["Ag", "4a", 0, 0.4489, 0.2163], ["Sn", "4a", 0, 0.2297, 0.6405], ["Br", "4a", 0, 0.0602, 0.599], ["Br", "4a", 0, 0.2824, 0.2838], ["Br", "4a", 0, 0.2648, -0.0135], ["Br", "4a", 0, 0.3866, 0.6484], ["Br", "4a", 0, 0.5006, 0.8898]], "relaxed_in": "r²SCAN+rVV10", "before_relaxation": {"source": "a calculated one from the Alexandria database", "space_group": "Cmc2_1", "cell": {"a": 4.307, "b": 18.903, "c": 14.845}, "sites": [["Na", "4a", 0, 0.0586, 0], ["Na", "4a", 0, 0.1323, 0.4212], ["Ag", "4a", 0, 0.4864, 0.2172], ["Sn", "4a", 0, 0.2386, 0.6477], ["Br", "4a", 0, 0.0698, 0.63], ["Br", "4a", 0, 0.2467, 0.2822], ["Br", "4a", 0, 0.2724, 0.0012], ["Br", "4a", 0, 0.3876, 0.6128], ["Br", "4a", 0, 0.4814, 0.8916]]}}, "values": {"formation_energy_eV_per_atom": -1.106, "energy_above_hull_meV_per_atom": 68, "cohesive_energy_eV_per_atom": 2.92, "band_gap_eV": 2.48, "gap_is_direct": false, "least_direct_gap_eV": 2.52, "density_g_per_cm3": 4.22, "volume_Å3_per_atom": 29.39, "magnetic_order": "none", "formation_energy_with_spin_orbit_eV_per_atom": -1.099, "band_gap_with_spin_orbit_eV": 2.42, "least_direct_gap_with_spin_orbit_eV": 2.46, "dimensions_of_bonding": 3, "is_polar": true, "nearest_neighbours_Å": {"Ag–Br": 2.62, "Sn–Br": 2.77, "Na–Br": 2.98}, "neighbours": {"Na1": "6 Br at 2.98 to 3.11 Å", "Na2": "6 Br at 3.04 to 3.20 Å", "Ag": "5 Br (3 at 2.62 to 2.69 and 2 at 3.06 to 3.09 Å) [distorted AgBr₅ trigonal bipyramid]", "Sn": "6 Br at 2.77 to 3.05 Å [SnBr₆ octahedron, uneven bonds, angles 84 to 94°]", "Br1": "2 Ag at 2.69 Å (103° apart), 2 Na at 2.98 and 3.14 Å and 1 Sn at 3.05 Å", "Br2": "2 Sn at 2.94 Å, 1 Ag at 3.09 Å and 1 Na at 3.20 Å", "Br3": "2 Sn at 3.04 Å and 3 Na (1 at 3.11 and 2 at 3.17 Å)", "Br4": "1 Sn at 2.77 Å, 2 Na at 3.01 Å and 1 Ag at 3.06 Å", "Br5": "1 Ag at 2.62 Å and 4 Na (2 at 3.04 and 2 at 3.06 Å)"}, "shortest_distances_of_other_pairs_Å": {"Ag–Sn": 3.94, "Na–Sn": 3.98}, "lowest_mixture_of_other_formulas": [{"formula": "NaBr", "space_group": "Fm-3m", "share_of_atoms": 0.444, "formation_energy_eV_per_atom": -1.8, "structure_is_from": "the Materials Project"}, {"formula": "SnBr2", "space_group": "Pnma", "share_of_atoms": 0.333, "formation_energy_eV_per_atom": -0.832, "structure_is_from": "the Materials Project"}, {"formula": "AgBr", "space_group": "Fm-3m", "share_of_atoms": 0.222, "formation_energy_eV_per_atom": -0.436, "structure_is_from": "the Materials Project"}], "energy_above_that_mixture_meV_per_atom": 68}, "notes_on_the_results": {"notes": ["DFT reaches this structure both by itself and after a learned potential has taken the relaxation's first steps. No distortion of lower symmetry was looked for, except any that an order of spins or orbitals brings, so the crystal may be unstable against one.", "The crystal's relaxation moved far from the starting structure.", "Through its 6 Br, Na1 shares a face with 1 Na, edges with 2 Na, 2 Ag and 2 Sn, and corners with 4 Na (Na–Br–Na 130 to 147°), 2 Ag and 1 Sn. Through its 6 Br, Na2 shares faces with 1 Na and 1 Sn, edges with 2 Na, and corners with 4 Na (Na–Br–Na 130 to 147°), 5 Ag and 4 Sn. Through its 5 Br, Ag shares edges with 2 Na and 2 Sn, and corners with 7 Na, 2 Ag (Ag–Br–Ag 103°) and 1 Sn. Through its 6 Br, Sn shares a face with 1 Na, edges with 2 Na, 2 Ag and 2 Sn, and corners with 5 Na and 1 Ag.", "No moments survive from a start with parallel spins.", "The band gap is indirect, from the zone-boundary point k = (0, 1, 0) to Γ. The least direct gap lies at the zone-boundary point k = (0, 1, 0). Here k is in the reciprocal axes of the conventional cell."], "on_the_method": {"known_error": "On compounds with a large volume per atom in our tests, it missed measured formation enthalpies by 0.06 eV per atom and volumes by 1.7% on average. Its competing phases and elements may have used any of our builds. Put on one zero, their energies agreed within 0.13 meV per atom in nine of ten, but about one magnetic run in fifty ended in another state."}}, "run_times": {"relaxation_and_ground_state": ["The learned potential PET-MAD, first guess at the structure, which DFT may not use (18 atoms): 10 s on 4 vCPUs (AMD EPYC).", "r²SCAN+rVV10 single point, 3 runs (18 atoms): from 15 s (12 k-points) to 48 s (20 k-points, spin-polarised) on 4 vCPUs (Intel Xeon), summing to 1.8 min.", "r²SCAN+rVV10 single point (18 atoms, 96 k-points): 20 s on 16 vCPUs (Intel Xeon).", "r²SCAN+rVV10 relaxation, 2 runs (18 atoms): 30 s (12 k-points, 9 steps) and 58 s (20 k-points, 13 steps) on 16 vCPUs (Intel Xeon).", "r²SCAN+rVV10 relaxation (18 atoms, 12 k-points, 2 steps): 21 s on 4 vCPUs (Intel Xeon).", "r²SCAN+rVV10 single point with band energies, 3 runs (18 atoms, 20 k-points): from 14 s (bands at 24 k-points) to 25 s (bands at 54 k-points) on 16 vCPUs (Intel Xeon), summing to 57 s.", "r²SCAN+rVV10+SOC single point with band energies (18 atoms, 12 k-points, bands at 10 k-points): 18 s on 16 vCPUs (Intel Xeon).", "Together these used 58 vCPU-minutes."]}}